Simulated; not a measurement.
{"property": "capture of carriers at a defect's level", "host": "monoclinic HfO₂", "formula": "HfO2", "space_group": "P2_1/c", "defect": "Ta on a site of Hf next to an interstitial N", "symbol": "Ta_Hf–N_i", "level": "(0/-1)", "series": ["Capture at the levels of Ta_Hf–N_i in monoclinic HfO₂", "Capture at the (0/-1) level of Ta_Hf in monoclinic HfO₂, alone and with a neighbouring defect", "Capture at the (0/-1) level of N_i in monoclinic HfO₂, alone and with a neighbouring defect"], "method": "Every value is calculated by DFT, and not measured, in our plane-wave PAW DFT code. Each is under its method's name: the screened hybrid HSE06; DD-r²SCAN, which is r²SCAN with a share of 1/ε∞ = 0.22 of unscreened exact exchange; the middle-range hybrid HISS; or plain r²SCAN, whose gap is too narrow. The cell has 144 sites, on r²SCAN's lattice, with one mean-value k-point and smooth cutoffs centred on 510 eV (HSE06 and HISS) and 540 eV (DD-r²SCAN and r²SCAN). Each charge's start came from a search of many sites, shapes and spins in r²SCAN and HSE06, on an earlier build. HSE06 relaxed those starts. To find two states that a downhill path joins, one charge's structure is then given the other charge and relaxed. Each method relaxed both states at those spins, and followed each along the line through the minima, with closed shells kept unpolarised. Lower electronic states were searched for at both minima's structures, and not at the other points. The points take a looser SCF tolerance than the default, which moved a test's energy by under 0.2 meV. Where the carrier leaves its orbital on the defect, the difference of the two curves is extended as a straight line. Levels have Kumagai and Oba's correction (Phys. Rev. B 89, 195205), and count from that method's own band edges. The ions beyond the cell are added, as a second vibration that a point charge displaces, to the relaxation energies, Huang–Rhys factors, light, barriers and cross-sections. Cross-sections follow Alkauskas, Yan and Van de Walle (Phys. Rev. B 90, 075202), on each method's anharmonic curves. All take HSE06's electron–phonon coupling with the bands within 26 meV of the edge, uncorrected for the cell's charge, and a point charge's Sommerfeld factor at HSE06's harmonic mean mass. That analysis is by our own code. There is no spin–orbit coupling, dispersion term, vibrational entropy or narrowing of the gap by vibrations.", "lab_check": {"result": "This kind missed most of the marks that were set before it was compared with measurements. Only its levels passed. The figures are HSE06's, mostly for Si, Ge and GaN, and no gate oxide or silicon nitride was checked.", "levels": "Passed in HSE06 and DD-r²SCAN, and missed in the other two. 55 of 57 were found, and missed by 0.13 eV on average (10% of the gap), and by up to 0.67. DD-r²SCAN's missed by 0.13, HISS's by 0.18 and r²SCAN's by 0.28. Differences within a host missed by 0.14 eV, which is 90% of their mean size, though those over 0.2 eV had the right sign in 93% of pairs. The only three in oxides (Ga₂O₃ and ZnO) were all about 0.4 eV too shallow (34 to 71% of their depth). HSE06's gaps of GaN and AlN are 8% too narrow, and the other hybrids' 5 to 16% too wide. Oxides' gaps may be further off.", "relaxation_energies": "Missed. 20 were too large by 0.17 eV on average (53% of the measured mean), as an offset and not a factor, and the other hybrids' were larger still. In GaN about 0.07 eV of that comes from how the measured ones are defined. Changes within a host were good to 28%, and those over 0.1 eV had the right sign in 96% of pairs. Ten phonon energies were 37% too low, largely as they leave out the ions beyond the cell.", "light": "Missed. All 16 energies were too low, by 0.45 eV on average (17%; DD-r²SCAN's missed by 12% and HISS's by 11%) and by up to 1.3 in ZnO, though changes over 0.2 eV within a host all had the right sign. Ten widths in GaN were within 11% on average, but their order was unreliable.", "cross_sections": "Missed badly. 30 of 44 got a value. The 16 that release under three times their relaxation energy were off by a median factor of 10, and by up to 10⁵. The other 14 were off by a median factor of about 6,000, and by up to 10¹⁰ or more, nearly all too low, as were all 7 at attractive centres.", "barriers": "Missed. The cross-sections' own had a value for only 11, which missed by 0.02 eV on average, or as much as their size. Of the 16 classical barriers on the curves, 8 were under 0.1 eV, and the rest were 0.12 to 2.3 eV. So a high barrier or a small cross-section here doesn't show that the real capture is slow."}, "known_error": "A random sample, of 69 levels of 25 defects, was repeated in HSE06 in a cell about twice as large, at one k-point. In gaps over 2 eV the levels moved by 0.3% of the gap on average, the relaxation energies by 1.5% of their mean and the barriers by 5% of theirs. In narrower gaps those were 1.3%, 7% and 27%, the last mostly in a few cases. Cross-sections typically moved under twofold, but at worst by over 10⁵ (in Ge). By the later, fuller set of those repeats, about one in nine distances between the minima, and one in seven Huang–Rhys factors, moved by 10% or more. Searching 26 crossings in all coordinates changed their barriers by about 20% of their mean, and lowered 5 by over 0.1 eV. In a small cell, VASP's HSE06 repeated 172 sums of the two relaxation energies to 0.3% of their mean in the wider gaps, and to 0.5% in the narrower. In one more it ended in another electronic state, and was 55% higher. A barrier that rests on an extended curve is rough. Searching 61 defects again, with three times the random moves, found a lower state at 7 of their 183 stable charges (4%).", "definitions": "Q is the mass-weighted distance along the straight line from the higher charge's minimum (x = 0) to the lower's (x = 1). A charge's relaxation energy is its energy at the other's structure above its own minimum. Its phonon energy is from the cell's curvature along Q about that minimum, and its Huang–Rhys factor counts the phonons in its relaxation. A barrier on the curves is the least classical energy at which the two states meet, with the carrier at its band's edge. Tunnelling or a crossing off the line can make a real activation energy far lower, and a repulsive centre's field adds to it. Marcus's is (released − λ)²/4λ, for the mean relaxation energy λ, where the two are within twofold. A capture is inverted if it releases more than the final charge's relaxation energy. Light's energies are vertical ones, between the level and that band's edge. They're given where they lie in the gap and both charges keep the carrier on the defect, and don't show that it glows. A width is at half height, for a Gaussian. It takes one vibration along the line for all those in the cell, and so is narrower than they would give wherever soft and stiff ones both take part. A cross-section is for direct capture by many phonons alone, into one final structure, and is the coefficient over √(3kT/m), with the density-of-states mass. It leaves out capture through excited or hydrogen-like states, other vibrations, Auger capture and light, so a real one can be far larger. The carrier is taken to be in its band, though many oxides trap holes by themselves. A host's atom between the sites, with an empty site beside it, has sometimes just swung aside by about 1 Å, with its bonds whole. A small v is a vacancy.", "notes_with_values_in_HSE06_unless_they_name_another_method": ["In this host HSE06 traps a hole with no defect, about 0.11 eV from its band's edge. So a defect binds one only by as much as its level is deeper than that.", "Some of these results are doubtful; see the notes after them."], "band_gap_eV": {"HSE06": 5.72, "DD-r²SCAN": 6.58, "HISS": 6.58, "r²SCAN": 4.59}, "level_above_valence_band_eV": {"HSE06": 4.15, "DD-r²SCAN": 4.46, "HISS": 4.77, "r²SCAN": 3.16}, "distance_between_the_minima_u½Å": {"HSE06": 7.1, "DD-r²SCAN": 7.12, "HISS": 7.18, "r²SCAN": 7.15}, "longest_move_of_an_atom_Å": {"HSE06": 0.76, "DD-r²SCAN": 0.75, "HISS": 0.76, "r²SCAN": 0.75}, "part_of_each_relaxation_energy_from_ions_beyond_the_cell_eV": 0.28, "states": [{"charge": 0, "net_spin_μB": 0, "structure_in_HSE06": "One O lies between the sites, with 1 N at 1.44 Å, 1 Ta at 2.02 Å, 6 O at 2.32 to 2.65 Å and 4 Hf at 2.46 to 2.91 Å. One N lies on a 3-fold site of O, with 1 O at 1.44 Å, 1 Ta at 2.02 Å and 2 Hf at 2.16 to 2.24 Å. One Ta lies on a 7-fold site of Hf, with 1 N at 2.02 Å and 7 O at 2.02 to 2.26 Å. Only an atom's twelve nearest neighbours are counted, and others may be as near as the last.", "relaxation_energy_eV": {"HSE06": 3.03, "DD-r²SCAN": 3.12, "HISS": 3.39, "r²SCAN": 2.65}, "phonon_energy_meV": {"HSE06": 30, "DD-r²SCAN": 30, "HISS": 31, "r²SCAN": 28}, "Huang_Rhys_factor": {"HSE06": 96.0, "DD-r²SCAN": 99.0, "HISS": 100.0, "r²SCAN": 89.0}}, {"charge": -1, "net_spin_μB": 1, "structure_in_HSE06": "One O lies between the sites, with 1 Ta at 2.04 Å, 1 N at 2.08 Å, 2 Hf at 2.24 to 2.31 Å and 7 O at 2.39 to 2.84 Å. One N lies 0.81 Å from a 3-fold site of O, with 1 Ta at 1.98 Å, 6 O at 2.08 to 2.67 Å and 2 Hf at 2.15 to 2.18 Å. One Ta lies on a 7-fold site of Hf, with 1 N at 1.98 Å and 7 O at 1.99 to 2.36 Å.", "relaxation_is_a_rough_one_from_an_extended_curve_in": "r²SCAN", "relaxation_energy_eV": {"HSE06": 1.48, "DD-r²SCAN": 1.6, "HISS": 1.45, "r²SCAN": 3.06}, "phonon_energy_meV": {"HSE06": 27, "DD-r²SCAN": 28, "HISS": 29, "r²SCAN": 26}, "Huang_Rhys_factor": {"HSE06": 48.0, "DD-r²SCAN": 51.0, "HISS": 44.0, "r²SCAN": 110.0}}], "electron_capture": {"reaction": "Ta_Hf–N_i(0) + e⁻ → Ta_Hf–N_i(-1)", "centre": "neutral", "energy_released_eV": {"HSE06": 1.57, "DD-r²SCAN": 2.12, "HISS": 1.8, "r²SCAN": 1.43}, "barrier_rests_on_an_extended_curve_in": "HSE06, DD-r²SCAN, HISS and r²SCAN", "Marcus's_barrier_eV": {"DD-r²SCAN": 0.01, "r²SCAN": 0.18}, "emitted_light_eV": {"HSE06": 0.09, "DD-r²SCAN": 0.52, "HISS": 0.35}, "absorbed_light_that_frees_the_carrier_eV": {"HSE06": 4.6, "DD-r²SCAN": 5.24, "HISS": 5.19, "r²SCAN": 4.08}, "direct_multiphonon_cross_section_at_300_K_cm²": {"HSE06": 1.3e-19, "DD-r²SCAN": 6.1e-18, "HISS": 7.8e-21, "r²SCAN": 2e-19}, "its_range_among_the_hybrids_in_decades": 2.9, "in_HSE06": {"coupling_eV_per_u½Å": 0.017, "coupling_taken_at": "Ta_Hf–N_i(-1)", "Sommerfeld_factor_at_300_K": 1.0, "coefficient_at_300_K_cm³_per_s": 1.2e-12, "cross_section_cm²": {"150 K": 4e-23, "450 K": 3.5e-18}, "its_activation_energy_near_300_K_eV": 0.25}}, "hole_capture": {"reaction": "Ta_Hf–N_i(-1) + h⁺ → Ta_Hf–N_i(0)", "centre": "attractive", "energy_released_eV": {"HSE06": 4.15, "DD-r²SCAN": 4.46, "HISS": 4.77, "r²SCAN": 3.16}, "barrier_on_the_curves_eV": {"r²SCAN": 0.08}, "Marcus's_barrier_eV": {"DD-r²SCAN": 0.47, "r²SCAN": 0.01}, "emitted_light_eV": {"HSE06": 1.12, "DD-r²SCAN": 1.34, "HISS": 1.39, "r²SCAN": 0.51}, "its_width_at_0_K_eV": {"HSE06": 0.52, "DD-r²SCAN": 0.53, "HISS": 0.55}, "absorbed_light_that_frees_the_carrier_eV": {"HSE06": 5.63, "DD-r²SCAN": 6.06, "HISS": 6.23}, "doubts_on_the_cross_section": "In r²SCAN the curves cross close to the minimum at which the coupling was taken, where a coupling that is linear in the move vanishes, so the cross-section may be off tenfold or more, mostly by being too small. An attractive centre often captures much faster through its hydrogen-like states.", "direct_multiphonon_cross_section_at_300_K_cm²": {"HSE06": 9.4e-18, "DD-r²SCAN": 4.8e-19, "HISS": 3.4e-19, "r²SCAN": 1.4e-15}, "its_range_among_the_hybrids_in_decades": 1.4, "in_HSE06": {"coupling_eV_per_u½Å": 0.023, "coupling_taken_at": "Ta_Hf–N_i(-1)", "Sommerfeld_factor_at_300_K": 15.0, "coefficient_at_300_K_cm³_per_s": 6.2e-11, "cross_section_cm²": {"150 K": 3.1e-18, "450 K": 2.8e-17}, "its_activation_energy_near_300_K_eV": 0.06}}, "agreement_between_methods": {"the_level_lies": {"in the gap's upper half": "HSE06, DD-r²SCAN, HISS and r²SCAN"}, "the_lower_barrier_on_the_curves_is": {"neither, within 0.05 eV or both too high": "HSE06", "the electron's": "DD-r²SCAN and HISS", "the hole's": "r²SCAN"}, "the_electron's_capture_is": {"inverted": "HSE06, DD-r²SCAN and HISS", "not inverted": "r²SCAN"}, "the_hole's_capture_is": {"inverted": "HSE06, DD-r²SCAN, HISS and r²SCAN"}, "range_of_λ_among_the_hybrids_as_percent_of_its_mean": 7}, "atoms_in_HSE06": {"orbital_that_takes_the_carrier": "By Löwdin's projections at x = 0.43 and one k-point, which can make like atoms differ, it has 31% on N1 (mostly p), 26% on O1 (mostly p), 13% on Ta1 (mostly d) and 6% on Hf3 (mostly d), and 2% on the half of the atoms that is furthest from the defect.", "bonds_and_near_distances_that_change_most_Å_from_0_to_-1": ["Hf5–N1 3.706 → 2.975", "Hf1–O1 2.907 → 2.243", "O1–N1 1.435 → 2.084", "O1–Hf4 2.474 → 2.985", "Hf2–O1 2.828 → 3.059", "Hf1–O10 2.197 → 2.401"], "columns": "atom | place at x = 0, in Å from the defect's middle | move to x = 1, in Å | moments at x = 0 and 1, in μB | Bader charges likewise", "nearest_atoms": ["N1 | 0.75 -0.27 -0.53 | 0.24 0.53 -0.49 | 0.00 0.59 | -0.93 -1.23", "Ta1 | -0.50 1.13 0.22 | 0.17 -0.07 -0.01 | 0.00 0.03 | 3.00 3.00", "O1 | -0.25 -0.87 0.31 | 0.44 -0.01 0.23 | 0.00 0.20 | -0.87 -1.21", "O2 | 1.18 2.25 0.43 | 0.00 0.08 0.10 | 0.00 0.01 | -1.33 -1.32", "O3 | 0.17 0.72 2.12 | -0.01 0.10 0.10 | 0.00 0.00 | -1.32 -1.32", "O4 | -1.09 2.56 -1.20 | 0.02 -0.02 -0.01 | 0.00 0.01 | -1.39 -1.39", "O5 | -2.15 0.17 1.15 | 0.11 -0.04 -0.06 | 0.00 0.00 | -1.37 -1.39", "Hf1 | 2.53 -1.47 -0.29 | -0.30 0.14 0.02 | 0.00 0.02 | 2.74 2.74", "O6 | -1.53 2.72 1.34 | -0.01 0.02 0.00 | 0.00 0.00 | -1.39 -1.39", "Hf2 | -0.01 -1.00 -2.51 | -0.03 0.06 -0.01 | 0.00 0.01 | 2.75 2.73", "O7 | -1.58 0.14 -1.50 | 0.00 -0.06 0.02 | 0.00 0.00 | -1.38 -1.39", "O8 | -1.60 -2.50 1.37 | 0.00 0.00 -0.02 | 0.00 0.01 | -1.39 -1.40", "Hf3 | -0.86 -0.99 2.69 | 0.07 0.00 -0.06 | 0.00 0.03 | 2.78 2.77", "Hf4 | -2.59 -1.41 -0.29 | -0.04 -0.02 0.01 | 0.00 0.00 | 2.77 2.78", "O9 | 1.17 0.50 -3.19 | 0.07 -0.09 -0.20 | 0.00 0.06 | -1.35 -1.33", "Hf5 | 2.88 1.60 -2.92 | -0.02 -0.03 0.00 | 0.00 0.02 | 2.77 2.77", "O10 | 3.61 -2.48 1.34 | -0.03 0.02 0.04 | 0.00 0.00 | -1.41 -1.41"]}, "curves_in_HSE06": {"columns": "x | Q in u½Å | the cell's energy in eV above its own minimum, of Ta_Hf–N_i(0) | of Ta_Hf–N_i(-1). Brackets mark a point that the curve leaves out, as one charge's electrons are changing their state there or before it, and a dash one that wasn't obtained.", "points": ["-0.62 | -4.37 | 2.576 | (4.094)", "-0.46 | -3.26 | 1.403 | (2.849)", "-0.31 | -2.22 | 0.621 | (1.994)", "-0.18 | -1.25 | 0.184 | (1.485)", "0.00 | 0.00 | 0.000 | (1.200)", "0.14 | 1.02 | 0.097 | (1.205)", "0.29 | 2.03 | 0.349 | (1.328)", "0.43 | 3.04 | 0.709 | 1.217", "0.57 | 4.06 | 1.146 | 0.748", "0.71 | 5.07 | 1.640 | 0.346", "0.86 | 6.09 | 2.177 | 0.089", "1.00 | 7.10 | 2.750 | 0.000", "1.18 | 8.39 | 3.522 | 0.151", "1.36 | 9.65 | 4.333 | 0.610", "1.54 | 10.94 | (5.222) | 1.384", "1.74 | 12.38 | – | 2.678"]}, "host_crystal": {"primitive_cell_Å": ["5.1136 0.0000 -0.0068", "0.0000 5.1816 0.0000", "-0.8647 0.0000 5.2237"], "supercell_matrix": [[-1, 2, -1], [1, 2, 1], [2, -1, -1]], "nearest_image_Å": 12.4, "means_over_directions_in_r²SCAN": {"optical_permittivity": 4.55, "static_permittivity": 17.6, "mean_longitudinal_optical_phonon_meV": 83}, "masses_of_one_band_and_valley_in_HSE06": {"electron": {"density_of_states": 1.6, "harmonic_mean": 1.3}, "hole": {"density_of_states": 3.1, "harmonic_mean": 2.7}}}, "notes_on_the_results": {"notes_with_values_in_HSE06_unless_they_name_another_method": ["This Ta_Hf–N_i(0) lies 0.04 eV above the lowest that was found at that charge. The level between the two charges' lowest states is at 4.19 eV from the valence band's edge.", "At the other charge's structure Ta_Hf–N_i(0) has a lower electronic state than the one whose values are given: by 0.08 eV in DD-r²SCAN (net spin 0 μB) and 0.05 eV in HISS (net spin 0 μB).", "Ta_Hf–N_i(-1) is never the lowest charge (a negative U), by at least 0.69 eV: 0 and -2 are equal at 3.50 eV from the valence band's edge.", "The search for starts, in HSE06 or r²SCAN, met a state a little under its own lowest Ta_Hf–N_i(-1), at this charge or another, in which the host had rearranged further or another defect had formed. That state wasn't taken as a start.", "In HSE06, DD-r²SCAN, HISS and r²SCAN the carrier changes its orbital on the defect between the minima. The curves keep to one orbital, so barriers beyond that change are less sure.", "In HSE06, DD-r²SCAN, HISS and r²SCAN an atom moves by over 0.6 Å, so one straight vibration describes the change only roughly."]}, "run_times": ["HSE06 relaxation and search for lower electronic states in our DFT code, 3 runs (145 atoms): 33 to 37 s each on one H100.", "HSE06 in our DFT code: both charges' relaxations, the points of both curves, and the searches for lower electronic states (145 atoms): 326 s on one H100.", "HSE06 relaxation of the perfect supercell, and band edges in the primitive cell, in our DFT code (144 atoms): 19 s on one H200.", "HSE06 electron–phonon couplings with the band edges in our DFT code (145 atoms): 165 s on one H100.", "DD-r²SCAN in our DFT code: both charges' relaxations, the points of both curves, and the searches for lower electronic states (145 atoms): 500 s on one H100.", "DD-r²SCAN relaxation of the perfect supercell, and band edges in the primitive cell, in our DFT code (144 atoms): 17 s on one H200.", "HISS in our DFT code: both charges' relaxations, the points of both curves, and the searches for lower electronic states (145 atoms): 451 s on one H100.", "HISS relaxation of the perfect supercell, and band edges in the primitive cell, in our DFT code (144 atoms): 49 s on one H200.", "r²SCAN in our DFT code: both charges' relaxations, the points of both curves, and the searches for lower electronic states (145 atoms): 1,700 s on 32 vCPUs (Intel Xeon 6975P-C).", "r²SCAN relaxation of the perfect supercell, and band edges in the primitive cell, in our DFT code (144 atoms): 20 s on 32 vCPUs (AMD EPYC)."]}